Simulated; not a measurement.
{"formula": "Cs4Mg3H10", "space_group": "Cmce", "property": "point defect", "of": {"defect": "interstitial Mg"}, "method": {"name": "HSE06 supercell at one k-point, with the atoms held where r²SCAN left them after a search in PBEsol, and corrected for its size", "program": "VASP 6.6.1, with our DFT code for the band gap and the permittivities, and pydefect 0.10.1 for the correction"}, "notes": ["Charges from +2 to −2 were calculated, in a supercell of 102 atoms whose images lie 11.9 Å apart. There, at one mean-value k-point, away from Γ, VASP relaxed eleven defect structures with PBEsol, and then, with r²SCAN, the best at each charge that the defect held. A relaxation stops, often at its first step in the second functional, once it is predicted to gain under 4 meV more in the first or 8 meV in the second, and that gain is counted. One that runs out of steps may have up to 50 meV left. The size correction (after Kumagai and Oba) uses a static permittivity of 7.1 to 9.8 by axis.", "Only its likeliest places were calculated, so a lower one may have been missed. Only the nearest neighbours are listed, so longer bonds may be left out.", "The remaining notes are on the crystal's structure and ground state.", "The measured crystal that matches it was made under high pressure, and may be only metastable at normal pressure.", "The gap in r²SCAN is typically 20 to 30% too narrow, by our tests."], "caution": "Some of these results are doubtful; see the notes after them.", "values": {"host_band_gap_eV": 4.27, "stable_charges": [2, 1, 0], "further_charges_may_be_stable": true, "transition_levels": [{"charges": "+2/+1", "above_valence_band_eV": 2.54, "below_conduction_band_eV": 1.73}, {"charges": "+1/0", "above_valence_band_eV": 2.95, "below_conduction_band_eV": 1.32}]}, "structure": {"cell": {"a": 6.236, "b": 14.729, "c": 13.708}, "sites": [["Cs", "8f", 0, 0.0464, 0.3609], ["Cs", "8f", 0, 0.2459, 0.1056], ["Mg", "4a", 0, 0, 0], ["Mg", "8f", 0, 0.1168, 0.8441], ["H", "8e", 0.25, 0.3918, 0.25], ["H", "8f", 0, 0.0235, 0.1416], ["H", "8f", 0, 0.2553, 0.3535], ["H", "16g", 0.2056, 0.0945, 0.9603]], "relaxed_in": "r²SCAN", "starting_structure": "a measured one, of the deuterated compound, from the Crystallography Open Database"}, "ground_state": {"method": "r²SCAN", "program": "our DFT code", "energy_above_hull_meV_per_atom": 0, "magnetic_order": "none"}, "notes_on_the_results": {"notes": ["VASP then ran HSE06 on four of the defect's structures and on the perfect cell, with the atoms held. Those are the states that were stable in r²SCAN or might become so, and the hybrid hasn't tested any other charge. The valence-band top is the perfect cell's highest level, moved by r²SCAN's step from its k-point to the true top, and the gap of 4.3 eV is HSE06's by our DFT code.", "The study in r²SCAN has these doubts. A charge more negative than 0 would be unusual for this defect, and isn't counted. Whether a charge more negative than 0 is stable isn't known, since that turns on an energy that this method can't give. The hybrid ran only on its structures, so a level beside a charge of −1 isn't settled here either.", "As the Fermi level rises through the gap, the defect's charge seems to go from +2 to +1, then 0, then −1. (+2/+1) lies 2.54 eV above the valence-band top and 1.73 eV below the conduction-band bottom. (+1/0) lies 2.95 eV above the valence-band top and 1.32 eV below the conduction-band bottom. (0/−1) isn't settled, and came out 4.13 eV above the valence-band top and 0.14 eV below the conduction-band bottom.", "Counting from the valence-band top, the study from r²SCAN's energies, in the same gap, has (+2/+1) at 2.61 eV; (+1/0) at 3.05 eV; (0/−1) at 4.11 eV. Not all of that study's levels are settled.", "At a charge of +2, it has 4 H at 1.89 Å, and 2 H atoms have moved 1.3 Å towards it. At a charge of +1, with one unpaired electron and 46% of the atoms' spin on one Mg, it has 3 H at 1.92 to 1.94 Å. At a charge of 0, it has 3 H at 2.10 to 2.41 Å, and 2 Cs atoms have moved 0.7 to 0.8 Å away from it. At a charge of −1, with one unpaired electron and 57% of the atoms' spin on one Mg and two Cs, it has 2 H at 2.11 to 2.15 Å, and 2 Cs atoms have moved 0.8 Å away from it.", "At a charge of −1 the defect has more electrons than its kind usually holds. The extra electrons may be trapped on the host's atoms beside it, and no run shows whether they would be lower if trapped far away.", "HSE06 often makes so wide a gap too narrow, by a few tenths of an eV or, in the widest, by over 2 eV, so levels may lie further from one edge or both than is given, and one just inside the true gap may be missed."], "on_the_method": {"known_error": "This sort of defect wasn't checked systematically, but donors' levels deeper than 0.1 eV were 0.3 eV from measured ones on average, and anion vacancies' 0.5 eV."}}, "run_times": {"this_property": ["Our DFT code, r²SCAN single point (34 atoms, 16 k-points): 19 s on 4 vCPUs (Intel Xeon).", "Our DFT code, HSE06 single point with band energies (34 atoms, 12 k-points, bands at 2 k-points): 2.5 min on 16 vCPUs (AMD EPYC).", "Our DFT code, r²SCAN single point with band energies (34 atoms, 40 k-points, bands at 4 k-points): 7 s on 16 vCPUs (AMD EPYC).", "Our DFT code, r²SCAN DFPT Γ-point phonons, permittivity and Born charges with their ground state (34 atoms, 16 k-points, further k-points of its own for the field's response): 74 s on 16 vCPUs (AMD EPYC).", "pydefect, finite-size charge corrections, 16 runs: 1 to 3 s each on 4 vCPUs, summing to 34 s.", "Its runs, timed or not, include those on the perfect crystal, and the semilocal search for the defect's structures."]}}